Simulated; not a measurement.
{"formula": "KGaO2", "space_group": "Pbca", "property": "band gap", "method": {"name": "HSE06, without phonons or spin–orbit coupling, but for the values that name the coupling", "program": "dft", "known_error": "In our tests on crystals other than halides to which it gave 4 to 6 eV, HSE06 missed 14 measured band gaps by 0.4 eV on average, nearly always too narrow, and 28 edges of absorption by as much, either way."}, "caution": "The crystal's structure or ground state is in some doubt; see the notes after the results.", "structure": {"cell": {"a": 5.507, "b": 11.045, "c": 15.817}, "sites": [["K", "8c", 0.3016, 0.2341, 0.1834], ["K", "8c", 0.2571, 0.4831, 0.0613], ["Ga", "8c", 0.2848, 0.2368, 0.4355], ["Ga", "8c", 0.2631, 0.0088, 0.811], ["O", "8c", 0.0585, 0.0212, 0.2143], ["O", "8c", -0.0773, 0.8024, -0.0144], ["O", "8c", 0.1684, 0.6665, 0.8422], ["O", "8c", 0.1509, 0.092, 0.3992]], "relaxed_in": "r²SCAN", "starting_structure": "a calculated one from the Materials Project"}, "values": {"band_gap_eV": 4.98, "gap_type": "direct", "valence_top_at": "Γ", "conduction_bottom_at": "Γ", "least_direct_gap_eV": 4.98, "band_gap_with_spin_orbit_eV": 4.98}, "ground_state": {"method": "r²SCAN", "program": "dft", "energy_above_hull_meV_per_atom": 0, "band_gap_eV": 3.91, "magnetic_order": "none"}, "notes_on_the_results": {"notes": ["Spin–orbit coupling doesn't change the gap in r²SCAN on this structure, and so is taken not to change HSE06's.", "The remaining notes are on the crystal's structure and ground state.", "The crystal's relaxation moved far from the starting structure."]}, "run_times": {"this_property": ["HSE06 single point with band energies (64 atoms, 6 k-points, bands at 7 k-points): 62 s on 32 vCPUs (Intel Xeon).", "r²SCAN+SOC single point with band energies (64 atoms, 8 k-points, with a search for the band edges over many further k-points): 3.0 min on 16 vCPUs (Intel Xeon).", "Together these used 80 vCPU-minutes.", "Of these, the runs added for a study of the band edges with spin–orbit coupling (methods run: r²SCAN+SOC) used 47 vCPU-minutes.", "A calculation may also rest on runs that weren't added for it."]}}